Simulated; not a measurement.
{"material": "amorphous Ge₂₂Te₇₈ oxide", "family": "optical oxide films and glasses", "design": {"base": "Te", "second": "Ge", "second_percent": 22, "third": null, "third_percent": 0, "fourth": null, "fourth_percent": 0}, "nominal_atomic_percent": {"Ge": 7.33, "O": 66.67, "Te": 26.0}, "method": "One cell of this glass, which learned potentials quenched from the melt and DFT then relaxed. One cell's values scatter about the glass's. Springs kept the hot anions from pairing. So fast a quench leaves more disorder than a real glass has, and the composition may really crystallise or unmix. VASP then calculated the cells in r²SCAN+rVV10 at one k-point, without spin. A cell counts as relaxed if no force is over 0.15 eV/Å. A learned potential proposes how the ions follow a strain or a field, and directions in which it slides are pinned. That can leave one cell's modulus a fifth too high. The moduli are Voigt's averages, an upper bound. Neighbours are counted within 1.32 times the cation's usual distance to its three nearest anions, and their means are over the cations. The mean bond length averages each kind of bond's median. The formation energy is from the elements' crystals and molecules, whose runs had their own cutoff and k-meshes, with no correction. The electrons' responses are plain r²SCAN's. The spectrum is of independent electrons on a finer mesh, with the empty bands raised by HSE06's shift. Tauc's line is fitted where α is 30,000 to 200,000 per cm, and no gap is given where it ends well below the cells' lowest transitions. The index is at 633 nm, from ε∞ in a finite field, with that spectrum's dispersion.", "check_against_measurements": {"summary": "Against measurements on dense films and bulk glasses of oxides and oxynitrides, this method's mean error, and its root-mean-square error in a change, were: density 1% low and 5% (45 cases); Young's modulus 18% low and 21% (29 cases); index 1% high and 3% (34 cases); dielectric constant κ 3% low and 37% (76 cases); Tauc gap 13% low and 23% (31 cases, and 1 with no value). Over amorphous materials of all sorts, they were 1% high and 2% for 50 bond lengths, and 1% high and 13% for 53 coordination numbers. No formation energy or thermal conductivity was compared.", "properties": {"density": {"bar": "met", "least_change_taken_as_resolved": "12%"}, "Young's modulus": {"bar": "missed, with an error in a change of 21% (23% among films), against a bar of 11% and 64% for predicting no change", "least_change_taken_as_resolved": "26%"}, "refractive index": {"bar": "missed, with an error in a change of 4.1% among films, against a bar of 3.5% and 19% for predicting no change", "least_change_taken_as_resolved": "7%"}, "dielectric constant κ": {"bar": "missed, with an error in a change of 37% (45% among films), against a bar of 15% and 90% for predicting no change", "least_change_taken_as_resolved": "57%"}, "Tauc gap": {"bar": "missed, with an error in a change of 23%, against a bar of 9% and 39% for predicting no change", "least_change_taken_as_resolved": "26%"}, "mean bond length": {"bar": "missed, with an error in a change of 2.7% among films, against a bar of 2% and 22% for predicting no change", "least_change_taken_as_resolved": "4%"}, "mean coordination number": {"bar": "missed, with an error in a change of 13% (15% among films), against a bar of 10% and 69% for predicting no change", "least_change_taken_as_resolved": "17%"}}}, "atoms_in_the_cell": {"Ge": 7, "O": 66, "Te": 26}, "density_g_per_cm3": 5.275, "youngs_modulus_gpa": 43.442, "mean_coordination": 4.091, "mean_bond_length_angstrom": 1.92, "formation_energy_ev_per_atom": -1.22, "static_dielectric_constant": 16.598, "refractive_index": 2.076, "tauc_gap_ev": 3.819, "bulk_modulus_gpa": 32.047, "shear_modulus_gpa": 17.049, "electronic_dielectric_constant": 4.083, "hse06_gap_between_levels_at_gamma_ev": 3.841, "failures": [], "structure_from_the_learned_potential": {"cubic_cell_side_angstrom": 11.423, "positions_angstrom": {"Ge": [[7.976, 8.616, 10.533], [10.02, 6.126, 10.668], [0.656, 10.743, 5.261], [9.462, 10.825, 3.701], [10.673, 4.159, 8.307], [2.048, 10.182, 2.603], [4.752, 10.564, 3.601]], "O": [[0.122, 6.2, 0.134], [8.946, 10.185, 10.275], [0.301, 7.673, 7.034], [11.053, 10.564, 2.631], [5.06, 3.77, 1.502], [5.138, 2.077, 9.326], [0.231, 11.026, 0.093], [3.045, 1.37, 6.667], [3.56, 5.845, 10.634], [6.67, 4.67, 3.696], [2.226, 5.644, 2.007], [10.783, 7.751, 2.457], [2.579, 3.189, 9.059], [3.24, 11.381, 9.04], [3.746, 9.77, 2.415], [3.562, 7.167, 3.746], [6.218, 4.422, 10.423], [1.718, 9.71, 4.296], [9.538, 7.786, 10.688], [10.411, 10.321, 5.139], [0.952, 0.962, 4.739], [9.08, 3.349, 8.612], [10.627, 4.943, 6.69], [3.683, 0.324, 4.33], [10.088, 1.516, 10.655], [4.642, 8.441, 10.352], [11.408, 3.894, 1.825], [5.321, 9.495, 4.821], [1.405, 8.994, 1.467], [9.536, 1.169, 3.494], [8.423, 8.065, 3.97], [7.131, 6.846, 10.526], [8.93, 4.939, 11.306], [5.294, 8.54, 7.259], [1.181, 10.73, 6.963], [4.579, 4.523, 8.44], [8.467, 5.665, 5.361], [7.337, 2.235, 2.208], [2.137, 4.961, 4.832], [7.055, 8.771, 9.017], [0.075, 3.732, 9.953], [6.066, 11.22, 2.652], [0.283, 2.831, 7.663], [0.138, 9.277, 9.388], [2.662, 8.757, 8.011], [10.684, 6.928, 4.872], [6.214, 0.175, 6.976], [8.133, 7.179, 1.638], [1.919, 0.461, 2.137], [9.414, 9.525, 7.582], [10.392, 5.858, 8.976], [1.95, 5.798, 8.019], [6.554, 1.135, 0.108], [8.714, 0.498, 6.876], [4.089, 0.619, 0.184], [7.366, 2.177, 5.154], [5.384, 6.693, 1.201], [5.984, 7.046, 5.002], [1.503, 2.093, 0.024], [7.144, 6.475, 7.51], [7.716, 1.153, 9.153], [7.913, 10.642, 4.644], [4.605, 2.85, 4.172], [7.034, 9.265, 0.443], [4.267, 5.946, 6.436], [8.734, 10.024, 2.231]], "Te": [[2.691, 1.876, 4.875], [10.936, 9.298, 1.144], [7.249, 8.771, 2.335], [10.236, 10.575, 8.955], [1.23, 7.726, 8.675], [7.283, 1.75, 7.253], [6.674, 5.457, 5.916], [5.201, 0.337, 10.131], [8.394, 2.716, 3.695], [6.98, 5.506, 0.472], [3.053, 4.602, 7.151], [4.346, 3.771, 10.194], [4.823, 4.487, 3.237], [8.544, 2.477, 10.319], [9.477, 6.643, 3.304], [1.16, 4.613, 0.633], [5.763, 7.356, 8.739], [9.948, 6.728, 6.622], [3.858, 7.385, 0.271], [4.318, 7.891, 5.608], [0.326, 1.143, 1.193], [1.802, 6.422, 3.746], [1.041, 2.12, 9.363], [3.115, 10.71, 7.316], [5.519, 1.479, 1.686], [7.735, 10.197, 6.493]]}}, "structure_relaxed_by_dft": {"cubic_cell_side_angstrom": 11.54, "positions_angstrom": {"Ge": [[8.078, 8.674, 10.625], [10.133, 6.188, 10.785], [0.699, 10.88, 5.309], [9.568, 10.893, 3.76], [10.778, 4.224, 8.409], [2.049, 10.291, 2.613], [4.779, 10.65, 3.616]], "O": [[0.111, 6.241, 0.169], [9.035, 10.25, 10.305], [0.307, 7.697, 7.093], [11.133, 10.636, 2.663], [5.201, 3.689, 1.561], [5.157, 2.133, 9.454], [0.173, 11.081, 0.099], [3.133, 1.339, 6.701], [3.549, 5.877, 10.774], [6.71, 4.766, 3.759], [2.194, 5.682, 2.066], [10.866, 7.836, 2.515], [2.59, 3.277, 9.226], [3.24, 11.497, 9.123], [3.75, 9.883, 2.419], [3.608, 7.243, 3.777], [6.268, 4.507, 10.529], [1.759, 9.845, 4.327], [9.659, 7.858, 10.791], [10.562, 10.461, 5.201], [1.024, 0.984, 4.787], [9.186, 3.374, 8.704], [10.66, 5.009, 6.778], [3.746, 0.385, 4.272], [10.149, 1.484, 10.694], [4.695, 8.457, 10.403], [11.484, 3.919, 1.838], [5.307, 9.578, 4.869], [1.371, 9.077, 1.509], [9.629, 1.134, 3.544], [8.504, 8.152, 3.989], [7.246, 6.908, 10.629], [9.012, 5.006, 11.403], [5.337, 8.59, 7.335], [1.217, 10.863, 7.022], [4.61, 4.59, 8.559], [8.547, 5.781, 5.394], [7.382, 2.161, 2.326], [2.216, 5.07, 4.898], [7.138, 8.822, 9.101], [0.041, 3.751, 10.073], [6.123, 11.258, 2.669], [0.347, 2.965, 7.751], [0.072, 9.304, 9.412], [2.628, 8.872, 8.06], [10.762, 6.993, 4.924], [6.291, 0.195, 7.07], [8.227, 7.261, 1.665], [1.878, 0.441, 2.109], [9.496, 9.662, 7.619], [10.532, 5.92, 9.089], [2.046, 5.926, 8.067], [6.564, 1.196, 0.143], [8.776, 0.507, 6.992], [4.101, 0.715, 0.202], [7.554, 2.249, 5.253], [5.442, 6.709, 1.123], [6.039, 7.124, 5.056], [1.452, 2.077, 0.007], [7.231, 6.569, 7.534], [7.752, 1.225, 9.25], [8.039, 10.724, 4.751], [4.674, 2.963, 4.293], [7.16, 9.334, 0.444], [4.366, 5.983, 6.506], [8.796, 10.113, 2.288]], "Te": [[2.764, 1.881, 4.939], [11.029, 9.365, 1.204], [7.338, 8.848, 2.333], [10.345, 10.654, 9.026], [1.238, 7.798, 8.727], [7.347, 1.755, 7.342], [6.764, 5.534, 5.943], [5.22, 0.424, 10.288], [8.518, 2.671, 3.73], [7.073, 5.574, 0.437], [3.13, 4.702, 7.227], [4.389, 3.856, 10.307], [4.897, 4.517, 3.247], [8.653, 2.503, 10.394], [9.555, 6.73, 3.349], [1.136, 4.663, 0.696], [5.867, 7.418, 8.78], [10.055, 6.801, 6.673], [3.921, 7.437, 0.224], [4.39, 7.959, 5.656], [0.3, 1.105, 1.149], [1.852, 6.511, 3.802], [1.059, 2.208, 9.445], [3.135, 10.804, 7.418], [5.575, 1.473, 1.759], [7.826, 10.324, 6.595]]}}, "run_times": ["melt and quench on the learned potential PET-MAD-S 1.6 (with VASP's single points, to correct its pressure), 6 runs (99 to 102 atoms): 5,768 to 7,207 s each on 4 vCPUs (AMD EPYC).", "r²SCAN+rVV10 relaxation in VASP, 6 runs (99 to 102 atoms): 581 to 1,639 s each on 16 vCPUs (AMD EPYC, Intel Xeon).", "r²SCAN response to a field in VASP, 4 runs (99 to 102 atoms): 846 to 1,998 s each on 16 vCPUs (AMD EPYC, Intel Xeon).", "r²SCAN+rVV10 force constants in VASP, 4 runs (99 to 102 atoms): 1,159 to 1,728 s each on 16 vCPUs (AMD EPYC, Intel Xeon).", "r²SCAN+rVV10 elastic constants in VASP, 6 runs (99 to 102 atoms): 1,700 to 3,211 s each on 16 vCPUs (AMD EPYC, Intel Xeon).", "HSE06 levels in VASP, 4 runs (99 to 102 atoms): 194 to 277 s each on 16 vCPUs (Intel Xeon).", "r²SCAN optical spectrum in VASP, 4 runs (99 to 102 atoms): 774 to 1,142 s each on 16 vCPUs (AMD EPYC, Intel Xeon)."]}